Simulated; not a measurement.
{"step": "Ir(acac)* → Ir* + acac*", "abbreviations": {"acac": "acetylacetonate, C5H7O2"}, "face": "Ir(100)", "about": "Part of a network of reactions for the thermal atomic layer deposition of Ir on itself. The slab was cut from the crystal at rev-vdW-DF2's lattice (a = 3.859 Å), and is 7.7 Å thick, with its lowest 60% of atoms held. In rev-vdW-DF2 its surface energy is 22% above that of the lowest face that was tried, (111). In rev-vdW-DF2's tests of this slab with Cl, CO and an adatom, a finer k-mesh than the energies' moved an energy of adsorption by up to 0.009 eV (0.5%), a wider cell (where the site was the same) by 0.02 eV (0.9%), and more held layers by 0.06 eV (3.3%), where the percentages are of those energies' mean size. This face is as it was cut. A real clean Ir(100) takes on a denser, nearly hexagonal top layer, which many adsorbates undo, and which wasn't calculated.", "method": "Plane-wave PAW DFT in our DFT code. rev-vdW-DF2 made the structures and vibrations, from starts that learned potentials proposed, and r²SCAN+rVV10, optB88-vdW and RPBE are single points on those structures. optB88-vdW is close kin to rev-vdW-DF2, so their agreement shows little, and RPBE has no dispersion, so it binds large fragments too weakly. A star marks what is adsorbed. Each fragment is alone in its cell on a clean face, where a film that grows is crowded and rough. Energies are electronic, with no zero-point energy unless they say so. The slab is Ir80, with its lowest 48 atoms held, in a cell of 1.19 nm² by 25 Å, with a dipole correction. Its k-mesh is 2×2 shifted for structures and 3×3 shifted for energies, which are extrapolated from a Gaussian smearing of 0.2 eV. Each energy had a search for lower electronic states. rev-vdW-DF2's also tested for a magnet, and the other methods have spin only where it found one. Wavenumbers are with the slab held still, so by the reduced mass the stretch of a bond to one of its atoms is too low, by up to about half where that atom is much the lighter. Reactants and products are each at their lowest found, and apart, from runs that aren't among those timed here. Atoms count as bonded within 1.22 times the sum of their covalent radii plus 0.1 Å, and hollows of different stacking aren't told apart.", "search": "The learned potential PET-MAD began 32 scans, and refined the lowest, which it also tried at 24 other places. Another learned potential climbed from 32 copies of the lowest tops. DFT tried 3 of the lowest paths, and a lower one may exist. Moves between sites and conformers are taken to be faster than the step. One calculator jumped between all these structures, which is the likely cause of any warning on its trajectory's energy.", "known_errors": ["Against 15 barriers of small molecules on Ru, Rh, Ir and NiAl, derived from measurements (three are those of functionals that match molecular beams, one of them RPBE), the mean absolute error was 0.41 eV (46% of the mean size) in rev-vdW-DF2, 0.50 (55%) in r²SCAN+rVV10, 0.35 (39%) in optB88-vdW and 0.16 (18%) in RPBE. On average rev-vdW-DF2 put the 7 from the gas 0.56 eV (77%) too low, the 5 splittings on the surface 0.29 eV (31%) too low and the 3 recombinations 0.28 eV (22%) too high. In rev-vdW-DF2, 29 differences between them of over 0.2 eV (0.87 on average) were 58% off, and 86% had the right sign. So rev-vdW-DF2 missed our pass mark (0.2 eV and 25%, with differences under 50% off and 85% right in sign). RPBE met it. Trends between faces are barely tested. No measured case had a halogen, a precursor or a large ligand, or was on Mo or a silicide.", "In all 26 whole reactions that were checked against tabulated enthalpies (of metal halides, carbonyls and RuO₄), all four methods put the way from the gaseous precursor to the film too far uphill, by a mean 1.6 to 1.9 eV a molecule (47% to 57% of the mean size). Their spread doesn't show this error, and how it's shared among the steps is unknown.", "A random 162 steps were searched again on PET-MAD alone, about three times as hard and from another seed. In rev-vdW-DF2 its top was over 0.1 eV lower (about 14% of a typical barrier) in 24, and that much higher in 11. Only 10 of the lower ones were converged saddles that lead to the products, and those were at most 0.5 eV lower.", "As a test of the program alone, VASP made r²SCAN+rVV10 single points on the same structures for 1099 steps of smaller fragments without spin. Its barriers differed from our DFT code's by a mean 0.004 eV (0.6% of their mean size), and by at most 0.03."], "outcome": "In DFT a rough band between a minimum of the reactants and one of the products showed no saddle above both, so the top is the highest minimum on it.", "top_above_the_reactants_eV": {"rev-vdW-DF2": 0.81, "r²SCAN+rVV10": 0.9, "optB88-vdW": 0.72, "RPBE": 0.65, "range": "0.25 eV, 32% of their mean size (0.18 eV without RPBE)"}, "reaction_energy_eV": {"rev-vdW-DF2": 0.09, "r²SCAN+rVV10": 0.13, "optB88-vdW": 0.08, "RPBE": 0.0, "range": "0.13 eV, of values near zero (0.05 eV without RPBE)", "signs": "too near zero to tell"}, "rates": {"about": "By transition-state theory, at kT/h over the highest in free energy of the top and the two sides, with no tunnelling, diffusion or count of equivalent paths. Where two fragments meet, a constant is per site, and is to be multiplied by both coverages. The adsorbate's atoms vibrate harmonically on a rigid slab, with imaginary modes and those under 50 cm⁻¹ raised to that, which understates the entropy of what is loosely bound.", "°C": [200, 300, 400], "forward": {"rev-vdW-DF2_zero_point_change_to_the_top_eV": 0.0, "rev-vdW-DF2_prefactor_over_the_top_at_300_°C_per_s": "1.1e+14", "log10_rate_constant_per_s": {"rev-vdW-DF2": [5.3, 6.9, 8.1], "r²SCAN+rVV10": [4.4, 6.2, 7.4], "optB88-vdW": [6.2, 7.7, 8.7], "RPBE": [7.0, 8.3, 9.3], "range": [2.6, 2.1, 1.9], "range_without_RPBE": [1.8, 1.5, 1.3]}}, "backward": {"rev-vdW-DF2_zero_point_change_to_the_top_eV": -0.01, "rev-vdW-DF2_prefactor_over_the_top_at_300_°C_per_s": "1.1e+14", "log10_rate_constant_per_s": {"rev-vdW-DF2": [6.3, 7.7, 8.8], "r²SCAN+rVV10": [5.9, 7.4, 8.5], "optB88-vdW": [7.1, 8.4, 9.3], "RPBE": [7.1, 8.4, 9.3], "range": [1.2, 1.0, 0.8], "range_without_RPBE": [1.2, 1.0, 0.8]}}}, "in_rev-vdW-DF2": {"apart": {"Ir(acac)*": "Ir to 4 Ir; C to 1 Ir (×3); O to 1 Ir", "Ir*": "Ir to 4 Ir", "acac*": "C to 1 Ir (×2); O to 1 Ir (×2); C to 2 Ir"}, "along_the_path": {"before": {"eV_against_the_top_on_the_structures_mesh": -0.66, "parting_Ir1–O7_Å": 1.94, "bonded": "Ir to 4 Ir; C to 1 Ir (×2); O to 1 Ir"}, "top": {"eV_against_the_top_on_the_structures_mesh": 0.0, "parting_Ir1–O7_Å": 3.14, "bonded": "Ir to 4 Ir; C to 1 Ir (×2); O to 2 Ir"}, "after": {"eV_against_the_top_on_the_structures_mesh": 0.0, "parting_Ir1–O7_Å": 3.14, "bonded": "Ir to 4 Ir; C to 1 Ir (×2); O to 2 Ir"}}, "at_the_top": {"bonds_to_the_slab_Å": {"Ir1–Ir(s)": [2.53, 2.53, 2.56, 2.57], "C8–Ir(s)": [2.13], "C10–Ir(s)": [2.25], "O15–Ir(s)": [2.09, 2.16]}, "own_bonds_Å": {"C2–C6": 1.51, "C6–O7": 1.23, "C6–C8": 1.5, "C8–C10": 1.5, "C10–C11": 1.52, "C10–O15": 1.42}, "bader_charge_e": -0.69, "bader_charges_e": {"Ir1": -0.06, "C2": -0.01, "C6": 0.93, "O7": -1.1, "C8": -0.13, "C10": 0.38, "C11": 0.03, "O15": -0.92}, "work_function_eV": {"clean": 5.81, "with_it": 4.99}, "d_band_centre_of_the_bonded_atoms_when_clean_eV": -2.02, "largest_move_of_a_slab_atom_Å": 0.1, "wavenumbers_cm-1": "52 76 88 95 100 130 143 152 154 191 228 239 285 339 406 469 513 524 623 642 760 819 913 954 958 994 997 1056 1128 1160 1309 1327 1339 1402 1408 1412 1418 1604 2910 2926 2991 2992 2993 3022 3026", "structure_Å": "Ir1 0.00 0.00 1.69; C2 -2.61 1.87 3.56; H3 -2.53 2.79 2.96; H4 -1.61 1.53 3.86; H5 -3.19 2.11 4.47; C6 -3.33 0.78 2.80; O7 -2.91 -0.38 2.81; C8 -4.55 1.25 2.07; H9 -4.85 2.24 2.42; C10 -5.78 0.40 1.90; C11 -6.78 0.45 3.05; H12 -7.09 1.49 3.25; H13 -7.67 -0.15 2.82; H14 -6.30 0.04 3.96; O15 -5.50 -0.95 1.58; Ir(s) -1.30 1.41 0.05; Ir(s) -1.31 -1.40 0.05; Ir(s) 1.44 1.38 0.07; Ir(s) 1.41 -1.38 0.06; Ir(s) -4.01 1.42 0.01; Ir(s) -6.71 1.33 0.08; Ir(s) -6.84 -1.40 0.04; Ir(s) -4.00 -1.36 0.07"}}, "notes": ["Another path has a saddle in rev-vdW-DF2, at +0.29 eV from this top."], "run_times": ["a search for a fragment's poses with the learned potential PET-MAD (95 atoms): 1,424 s on 16 vCPUs (Intel Xeon).", "a search for a step's saddles with the learned potential PET-MAD (95 atoms): 2,559 s on 16 vCPUs (Intel Xeon).", "rev-vdW-DF2 search for a saddle and its ends in our DFT code, with the learned potential PET-MAD choosing the steps, 2 runs (95 atoms): 1,597 to 3,358 s each on 16 vCPUs (AMD EPYC, Intel Xeon).", "rev-vdW-DF2 relaxation of a slab in our DFT code (80 atoms): 58 s on 16 vCPUs (Intel Xeon).", "rev-vdW-DF2 single point on a slab in our DFT code, with a search for lower electronic states, 3 runs (80 to 95 atoms): 29 to 641 s each on 16 vCPUs (AMD EPYC).", "r²SCAN+rVV10 single point on a slab in our DFT code, with a search for lower electronic states, 2 runs (80 to 95 atoms): 193 to 441 s each on 16 vCPUs (AMD EPYC, Intel Xeon).", "optB88-vdW single point on a slab in our DFT code, with a search for lower electronic states, 2 runs (80 to 95 atoms): 49 to 176 s each on 16 vCPUs (AMD EPYC, Intel Xeon).", "RPBE single point on a slab in our DFT code, with a search for lower electronic states, 2 runs (80 to 95 atoms): 56 to 96 s each on 16 vCPUs (AMD EPYC, Intel Xeon).", "searches for saddles and their ends with a learned potential, and not DFT (95 atoms): 31 s on one shared H100.", "rev-vdW-DF2 force constants of an adsorbate by finite differences in our DFT code, 3 runs (95 atoms): 571 to 783 s each on 16 vCPUs (AMD EPYC)."]}